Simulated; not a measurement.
{"formula": "Zn4SeS3", "space_group": "P-43m", "property": "core-level binding energy in X-ray photoemission", "of": {"line": "S 2p3/2"}, "method": {"name": "HSE06 without the valence electrons' spin–orbit coupling, with a core electron taken out of one atom in a supercell of 32 atoms, and the valence electrons relaxed (ΔSCF)", "program": "dft", "known_error": "In our tests without moments, this calculation in HSE06 missed 25 measured lines of B to Ti by 0.45 eV on average, mostly on the low side."}, "notes": ["The hole leaves the supercell charged. The DFT code adds 0.42 eV for its periodic images, with the electrons' permittivity of 5.7 that it gives in r²SCAN.", "Counted from the valence band's top, an energy tells as much of that top as of the atom's charge, and a spectrum that is counted from the Fermi level would lie higher.", "The energies are the calculation's own, with no measured line to set their scale. In the supercell, the DFT code's search for a lower state of the electrons was off. Satellites, vibrations and surfaces are left out.", "The remaining notes are on the crystal's structure and ground state.", "The gap in r²SCAN is typically 20 to 30% too narrow, by our tests."], "structure": {"cell": {"a": 5.459}, "sites": [["Zn", "4e", 0.2563, 0.2563, 0.2563], ["Se", "1a", 0, 0, 0], ["S", "3c", 0, 0.5, 0.5]], "relaxed_in": "r²SCAN", "starting_structure": "an ordered model of a disordered alloy, made by putting other elements into a structure from the Materials Project or the Crystallography Open Database and relaxing it with the learned potential PET-OMat"}, "values": {"binding_energy_from_the_valence_band_top_eV": 160.43, "counted_from": "the valence band's top"}, "ground_state": {"method": "r²SCAN", "program": "dft", "energy_above_hull_meV_per_atom": 8, "magnetic_order": "none"}, "notes_on_the_results": {"notes": ["The same calculation in plain r²SCAN gives 162.92 eV. Part of that difference is the core's own, and alike in all of the element's crystals."]}, "run_times": {"this_property": ["HSE06 single point (8 atoms, 32 k-points): 7 s on 16 vCPUs (AMD EPYC).", "r²SCAN DFPT permittivity and Born charges with their ground state (8 atoms, 108 k-points, 108-point k-mesh for the density and further k-points of its own for the field's response): 41 s on 4 vCPUs (AMD EPYC).", "pydefect, image-charge correction: 2 s on 4 vCPUs (AMD EPYC).", "HSE06 ΔSCF core-level binding energy from a ground state and a spin-polarised core-hole run (32 atoms, 2×2×2 k-mesh): 5.3 min on 16 vCPUs (AMD EPYC).", "r²SCAN single point (8 atoms, 32 k-points): 4 s on 4 vCPUs (AMD EPYC).", "r²SCAN ΔSCF core-level binding energy from a ground state and a spin-polarised core-hole run (32 atoms, 2×2×2 k-mesh): 15 s on 16 vCPUs (AMD EPYC).", "Together these used 95 vCPU-minutes."]}}